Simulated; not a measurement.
{"defect": "a dangling bond on Si, backed by three Si (a centre of the Pb family)", "passivant": "B in place of the Si", "place": "0.8 Å into the Si₀.₇₅Ge₀.₂₅ from interface 2, strained Si₀.₇₅Ge₀.₂₅(110) under SiO₂", "stack": "SiO₂ on strained Si₀.₇₅Ge₀.₂₅(110)", "series": ["one dangling bond's passivants (at H124, a dangling bond on Si, backed by three Si (a centre of the Pb family)) in a stack of SiO₂ on strained Si₀.₇₅Ge₀.₂₅(110), by the passivant", "B in place of the Si on the dangling bonds in a stack of SiO₂ on strained Si₀.₇₅Ge₀.₂₅(110)"], "model": "The clean cell has 231 atoms and is 10.9 × 11.5 Å in the plane. It repeats 19 Å of Si₀.₇₅Ge₀.₂₅ and 12 Å of amorphous SiO₂, with no vacuum. In the plane the Si₀.₇₅Ge₀.₂₅ has r²SCAN's lattice constant of Si (a = 5.444 Å). The alloy has its share of Ge in each plane, at random, but its atoms that bond to the film's anions are all Si, and so are those that bear H. Its band edges are those of a 16-atom cell, which in r²SCAN lay within 0.06 eV (about 10% of the gap) of the mean of six random 64-atom ones. The film is one small, fully bonded network of about 2.3 g/cm³, which stands in for the glass. The channel's atoms with one, two and three bonds to O number 10, 1 and 0 at interface 1, and 10, 0 and 0 at interface 2. The cell has the bonds of a model of SiO₂ on Si(110). That is one of 48 networks that were annealed by switching bonds under a model of springs, with six H atoms on chosen sorts of site. The learned potential PET-MAD relaxed the lowest, and r²SCAN chose among eight for a low energy, a clean gap, a small field in the channel and a usual density. The cell was aged until 47 anneals and pushes with PET-MAD proposed nothing that r²SCAN put 0.01 eV lower. r²SCAN then relaxed its atoms and its period. A real interface has many local structures, and this is only one.", "method": "Plane-wave PAW DFT in our DFT code, with waves that fade out about a cutoff of 510 eV and end at 561, the one k-point (¼, ¼, ¼) and 0.01 eV of Gaussian smearing. The meta-GGA r²SCAN and the screened hybrid HSE06 each relaxed all the atoms, at a fixed lattice. The learned potential PET-MAD, which knows no charge, relaxed 10 starts of the bare defect and 17 with the passivant, and proposed their forms. Rough neutral single points, and then the relaxed states' orbitals, suggested which charges could be stable with the Fermi level between about -1.6 and 2.5 eV on HSE06's scale below. No charge past ±4 was tried, nor past ±2 in a cell that differs from the clean one only by an O atom or an added H. r²SCAN relaxed the likeliest forms, and any that were built by rule, with the charge +1, 0 or −1 when bare and +2, +1, 0, −1 or −2 with the passivant. HSE06 relaxed the lowest of them, and further starts. Each charge's lowest state was then solved again with a free spin and a search for lower electronic states. A charge counts only if it stays at the defect, and its periodic images are removed by this study's own solution of Komsa and Pasquarello's model for layered dielectrics. The single points are only of the charges that HSE06 holds. So small a cell can't show a shallow level. A layer's band edges are calculated apart, in the same functional on a k-mesh, and lined up by the potential at its inner atoms. They are the bulk material's, and lack a thin layer's confinement, though a monolayer's are those of the lone sheet. A crystal's have r²SCAN's shift from spin–orbit coupling, which nothing else has, and a glass's lie in the tails of its bands. No energy has vibrations or temperature.", "known_errors": "Against 10 measured activation energies of H₂'s reaction with dangling bonds and of the H's loss, with zero-point terms, HSE06 was 0.35 eV off on average (16% of their size). That missed our marks, but beat predicting no change between like cases. The others' mean misses were: HISS 0.36 eV (17%), r²SCAN 0.39 eV (18%). At the Si and Ge of a channel, its barriers counted from H₂ in the gas were on average 0.33 eV too low (21%), and its energies to free an H atom 0.48 eV too high (18%). Some of the measured barriers count from H₂ dissolved in the oxide, which could move that first error by 0.1 eV (6%) either way. Those are all in Si, SiGe, SiC or SiO₂, and no other material's, passivant's or step's energy was checked. r²SCAN's anharmonic X–H stretches were on average 2.6% from 12 measured ones, some of them on free surfaces. That failed our check, as it did no better between like cases than predicting no change. Against 10 measured levels of dangling bonds at Si and SiC under SiO₂, HSE06 was 0.58 eV off on average (28% of the gap). That failed our check, as it did no better between like cases than predicting no change. On Si its +1/0 levels were on average 0.31 eV too low (28%), and its 0/−1 levels 0.13 eV too high (12%). On SiC those of a C adatom over a second-layer C, which may not be the measured centre, were 2.01 eV too high (62%). Against 46 measured levels of main-group defects in bulk crystals, placed in the middle of such stacks' channels, HSE06 gave a value for 43, and was 0.13 eV off on average (7% of the gap). That missed our marks, but beat predicting no change between like cases. Against 24 measured levels of transition metals placed likewise, HSE06 was 0.18 eV off on average (13% of the gap). That passed our check. Against 9 measured levels in insulators, which are less surely assigned, HSE06 gave a value for 7, and was 0.54 eV off on average (8% of the insulator's calculated gap), mostly too low. That missed our marks, but beat predicting no change between like cases. Against 36 measured valence offsets at insulators, HSE06 was 0.73 eV off on average (36% of their size), mostly too low. That missed our marks, but beat predicting no change between like cases. HSE06's isotropic hyperfine couplings were a median of 22% from 9 measured ones. That missed our marks, but beat predicting no change between like cases. A 4×4 k-mesh moved r²SCAN's formation energies of seven defects by up to 0.03 eV (about 1%) in a stack on Si that is 12 Å wide, and a Si vacancy's by 0.18 eV (about 5%) in one of 11 Å. The search for forms had one round unless the method says two, and it can miss a lower one, above all in a glass. After one round, a harder search put some charge over 0.1 eV lower in r²SCAN in 18 of 70 random defects, by 0.55 eV on average (19% of those formation energies) and up to 1.3. After two, a third round did so in 8 of 50 others, by 0.47 eV on average (23% of those formation energies) and up to 1.0. A state with fewer than two unpaired electrons had our DFT code's light search for lower electronic states, and its standard one lowered none of 180 such states. In 139 defects, VASP's r²SCAN levels on the same structures differed by 0.02 eV on average (0.8% of the first layer's HSE06 gap). In 73 cases drawn at random, a wider search from another seed found a passivated form over 0.1 eV lower in r²SCAN for 21, by up to 3.44 eV (74% of its binding energy). In 69 cases, VASP's r²SCAN binding energy on the same structures differed by 0.03 eV on average (0.5%).", "notes": ["At a level outside the gap of Si₀.₇₅Ge₀.₂₅, one of the two charges would in time give its carrier to those bands. It stays at the defect here, since this thin cell's gap is wider or its own atoms hold it."], "conventions": "Edges, levels and orbitals count from each functional's own valence edge of Si₀.₇₅Ge₀.₂₅, where that layer comes nearest to the bare defect. A built-in field makes that edge vary with depth, which moves any energy that changes the charge. A binding energy is what it takes to remove the passivant, and a reaction energy is negative where passivation gives energy off. A solid element has its r²SCAN structure, a dense k-mesh, and no spin unless it's Cr, Mn, Fe, Co or Ni. An energy at an edge or at mid-gap has the Fermi level there in Si₀.₇₅Ge₀.₂₅, and each defect in its lowest held charge. Atoms keep their numbers in the clean stack, added ones follow those, and z runs across the layers. Each near atom is at its periodic image nearest the defect, so a bond may cross the cell's edge. An IAO charge is an atom's charge in our DFT code's intrinsic atomic orbitals.", "band_edges_eV": {"HSE06": {"Si₀.₇₅Ge₀.₂₅": {"valence": 0.0, "conduction": 0.9}, "amorphous SiO₂": {"valence": -3.87, "conduction": 3.61}}, "HISS": {"Si₀.₇₅Ge₀.₂₅": {"valence": 0.0, "conduction": 1.16}, "amorphous SiO₂": {"valence": -4.39, "conduction": 4.16}}, "TASK": {"Si₀.₇₅Ge₀.₂₅": {"valence": 0.0, "conduction": 0.82}, "amorphous SiO₂": {"valence": -3.63, "conduction": 4.87}}, "r²SCAN": {"Si₀.₇₅Ge₀.₂₅": {"valence": 0.0, "conduction": 0.55}, "amorphous SiO₂": {"valence": -3.26, "conduction": 3.1}}, "G₀W₀ from HSE06, in the bulk crystal, on HSE06's scale, with no like correction to the defect's levels": {"known_error": "G₀W₀'s edges aren't shown to be better than the hybrids'. It has no vertex terms or vibrations, its gap of Si is 1.41 eV, or 26% over the 1.12 measured at room temperature, and a start from r²SCAN made seven crystals' gaps 6 to 15% narrower.", "Si₀.₇₅Ge₀.₂₅": {"valence": -0.55, "conduction": 0.61}}}, "reaction_energy_at_mid-gap_eV": {"exchanging atoms with α-rhombohedral B and Si": {"HSE06": 0.1, "HISS": 0.18, "r²SCAN": 0.11}}, "effect on the gap of Si₀.₇₅Ge₀.₂₅": {"bare, it has a deep level in the gap; with the passivant, it is neutral across the gap": ["HSE06"], "bare, it has a deep level in the gap; with the passivant, it has a deep level in the gap": ["HISS", "TASK"], "bare, it is neutral across the gap; with the passivant, it is neutral across the gap": ["r²SCAN"]}, "lowest_held_charges_as_the_Fermi_level_rises_through_that_gap": {"bare": {"HSE06": ["0", "−1"], "HISS": ["+1", "0"], "TASK": ["0", "−1"], "r²SCAN": ["0"]}, "passivated": {"HSE06": ["0"], "HISS": ["0", "−1"], "TASK": ["0", "−1"], "r²SCAN": ["0"]}}, "charge_transition_levels_eV": {"bare": {"+1/0": {"HSE06": -0.04, "HISS": 0.02, "TASK": -0.26, "r²SCAN": -0.23}, "0/−1": {"HSE06": 0.85, "HISS": 1.17, "TASK": 0.77, "r²SCAN": 0.62}}, "passivated": {"0/−1": {"HSE06": 0.9, "HISS": 1.12, "TASK": 0.75, "r²SCAN": 0.61}}}, "agreement_of_the_functionals": {"all_give_the_reaction_with_the_elements_one_sign": true}, "bare_at_mid-gap_in_HSE06": [{"charge": "0", "net_spin_moment_mu_B": 1, "atoms": [{"atom": "Si8", "bonds_angstrom": {"Si19": 2.323, "Si4": 2.329, "Si9": 2.335}, "bond_angles_degrees": [109.1, 110.1, 116.6], "iao_charge": -0.09, "iao_charge_in_the_clean_stack": 0.01}], "largest_move_of_a_host_atom_angstrom": {"within 5 Å": 0.05, "beyond": 0.05}, "hirshfeld_spins": {"Si8": 0.55}, "hyperfine_couplings_MHz": [{"atom": "Si8", "isotope": "Si-29", "isotropic": -291.6, "principal_values": [-430.7, -222.7, -221.3]}, {"atom": "Si13", "isotope": "Si-29", "isotropic": -31.0, "principal_values": [-39.4, -27.5, -26.1]}, {"atom": "Ge17", "isotope": "Ge-73", "isotropic": -17.1, "principal_values": [-21.1, -15.4, -14.9]}, {"atom": "Si19", "isotope": "Si-29", "isotropic": 11.1, "principal_values": [9.9, 10.3, 13.0]}], "localised_orbitals": [{"eV": -0.23, "spin": "up", "filling": 1.0, "share_on_the_near_atoms": 0.58, "largest_shares": {"Si8": 0.28, "Ge35": 0.04}}, {"eV": 1.17, "spin": "down", "filling": 0.0, "share_on_the_near_atoms": 0.67, "largest_shares": {"Si8": 0.34}}], "included_correction_for_periodic_images_eV": 0.0}], "passivated_in_HSE06": [{"charge": "0", "net_spin_moment_mu_B": 0, "atoms": [{"atom": "B232", "bonds_angstrom": {"Si9": 2.024, "Si4": 2.026, "Si19": 2.029}, "bond_angles_degrees": [115.5, 116.5, 125.6], "iao_charge": -0.54}], "new_bonds_angstrom": {"Si4–B232": 2.03, "Si9–B232": 2.02, "Si19–B232": 2.03}, "largest_move_of_a_host_atom_angstrom": {"within 5 Å": 0.23, "beyond": 0.12}, "localised_orbitals": [{"eV": 1.03, "spin": "both", "filling": 0.0, "share_on_the_near_atoms": 0.69, "largest_shares": {"B232": 0.36}}], "included_correction_for_periodic_images_eV": 0.0, "near_atoms_angstrom": {"B232": [0.0, 0.0, 0.0], "Si9": [-0.82, -1.8, -0.43], "Si4": [-0.79, 1.8, -0.48], "Si19": [1.42, 0.03, 1.45], "O216": [-1.49, 1.98, -1.97], "O184": [-1.69, -2.05, -1.81], "Si13": [-2.38, 1.93, 1.37], "Ge17": [-2.38, -1.91, 1.45], "Ge35": [0.21, 0.02, 3.51], "O192": [-1.07, -0.14, -3.43], "Si15": [2.86, 1.88, 1.62], "Ge20": [2.9, -1.86, 1.64], "Si7": [0.44, -3.8, -0.45], "Si3": [0.48, 3.83, -0.37], "O200": [3.19, -1.7, -1.54], "O219": [3.19, 1.69, -1.62], "Si22": [-3.78, 0.04, 1.49]}}, {"charge": "−1", "net_spin_moment_mu_B": 1, "atoms": [{"atom": "B232", "bonds_angstrom": {"Si19": 1.99, "Si4": 1.992, "Si9": 1.993}, "bond_angles_degrees": [115.0, 115.5, 124.4], "iao_charge": -0.82}], "new_bonds_angstrom": {"Si4–B232": 1.99, "Si9–B232": 1.99, "Si19–B232": 1.99}, "largest_move_of_a_host_atom_angstrom": {"within 5 Å": 0.28, "beyond": 0.12}, "hirshfeld_spins": {"B232": 0.41, "Si4": 0.07, "Si19": 0.07, "Si9": 0.06}, "hyperfine_couplings_MHz": [{"atom": "B232", "isotope": "B-11", "isotropic": 46.8, "principal_values": [18.6, 18.8, 103.1]}, {"atom": "Si13", "isotope": "Si-29", "isotropic": -57.5, "principal_values": [-64.6, -55.5, -52.3]}, {"atom": "Si4", "isotope": "Si-29", "isotropic": 39.0, "principal_values": [35.9, 39.6, 41.6]}, {"atom": "Si9", "isotope": "Si-29", "isotropic": 38.5, "principal_values": [35.3, 38.8, 41.4]}], "localised_orbitals": [{"eV": 0.82, "spin": "up", "filling": 1.0, "share_on_the_near_atoms": 0.72, "largest_shares": {"B232": 0.38}}], "included_correction_for_periodic_images_eV": 0.04}], "charges_tried_and_not_held_with_the_passivant": {"HSE06": {"−2": "an electron lay in the stack's own empty states, wholly or in part"}, "r²SCAN": {"+2": "a hole lay in the stack's own filled states, wholly or in part", "+1": "a hole lay in the stack's own filled states, wholly or in part", "−2": "an electron lay in the stack's own empty states, wholly or in part"}}, "run_times": ["r²SCAN relaxation in our DFT code, 4 runs (230 to 231 atoms): 51 to 167 s each on 16 vCPUs (AMD EPYC).", "search of the defect's forms with the learned potential PET-MAD, 2 runs (230 atoms): 148 to 155 s each on 16 vCPUs (AMD EPYC, Intel Xeon).", "r²SCAN single point with a search for lower states in our DFT code, 4 runs (230 to 231 atoms): 142 to 270 s each on 16 vCPUs (AMD EPYC, Intel Xeon).", "r²SCAN rough single points on the proposed forms in our DFT code, 3 runs (230 atoms): 68 to 123 s each on 16 vCPUs (AMD EPYC, Intel Xeon 6975P-C).", "HSE06 relaxation in our DFT code (231 atoms): 279 s on 16 vCPUs (AMD EPYC).", "HSE06 single point with a search for lower states in our DFT code, 4 runs (230 to 231 atoms): 31 to 38 s each on one H200.", "HSE06 relaxation in our DFT code, 3 runs (230 atoms): 19 to 24 s each on one H200.", "HISS single point with a search for lower states in our DFT code, 4 runs (230 to 231 atoms): 48 to 65 s each on one H200.", "TASK single point with a search for lower states in our DFT code, 4 runs (230 to 231 atoms): 124 to 310 s each on 16 vCPUs (AMD EPYC, Intel Xeon).", "r²SCAN relaxation in our DFT code, 9 runs (230 atoms): 12 to 18 s each on one H100.", "r²SCAN single point with a search for lower states in our DFT code, 3 runs (230 atoms): 11 to 21 s each on one H100.", "HSE06 relaxation in our DFT code, 3 runs (230 atoms): 14 to 22 s each on one H100.", "HSE06 single point with a search for lower states in our DFT code, 3 runs (230 atoms): 33 to 38 s each on one H100.", "HISS single point with a search for lower states in our DFT code, 2 runs (230 atoms): 49 s each on one H100.", "TASK single point with a search for lower states in our DFT code, 2 runs (230 atoms): 12 to 15 s each on one H100."]}